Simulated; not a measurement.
{"material": "amorphous Mg₅₀Zr₅₀ oxide", "nominal_atomic_percent": {"Mg": 20.0, "O": 60.0, "Zr": 20.0}, "how_its_cells_were_made": "The learned potential PET-MAD-S 1.6 cooled 6 melts of about 100 atoms (starting temperature 3500 to 3900 K) at 79 to 710 K/ps, with its pressure corrected to DFT's, to 45% of their starting temperature, and then to 300 K in a few ps. VASP, in r²SCAN+rVV10 without spin, then relaxed each glass's atoms and volume at 0 K. Springs kept the hot anions from pairing. So fast a quench leaves more disorder than a real glass has, and the composition may really crystallise or unmix.", "cell": "Number 5 of 6. One cell's values scatter about the glass's.", "atoms_in_the_cell": {"Mg": 20, "O": 60, "Zr": 20}, "structure": {"method": "A learned potential's quench, last relaxed in r²SCAN+rVV10 by our DFT code.", "cubic_cell_side_angstrom": 10.702, "positions_angstrom": {"Mg": [[8.14, 6.97, 4.42], [5.05, 10.43, 4.63], [9.68, 4.52, 2.2], [0.52, 9.28, 5.6], [0.12, 3.34, 6.55], [3.02, 4.73, 3.65], [8.14, 3.63, 7.76], [7.4, 2.39, 4.17], [4.22, 2.4, 2.74], [0.61, 0.96, 8.04], [5.36, 7.8, 3.02], [10.04, 4.39, 9.91], [4.52, 8.05, 0.13], [8.48, 1.99, 1.38], [9.74, 8.42, 9.24], [4.99, 5.64, 8.38], [1.15, 9.94, 10.61], [3.43, 2.97, 8.02], [2.02, 7.06, 1.52], [6.04, 3.38, 9.97]], "O": [[1.16, 4.09, 10.5], [6.65, 0.71, 5.2], [9.85, 4.58, 8.01], [6.44, 6.2, 3.72], [1.83, 0.96, 9.69], [4.18, 8.69, 4.42], [2.94, 2.94, 4.16], [4.57, 8.97, 7.12], [7.01, 2.25, 8.68], [5.64, 6.56, 6.7], [7.29, 3.07, 6.06], [6.22, 9.7, 3.01], [4.37, 1.23, 8.77], [1.84, 2.42, 7.11], [5.29, 9.92, 0.17], [3.15, 6.39, 7.75], [3.81, 0.56, 3.41], [8.49, 8.32, 0.08], [9.53, 6.24, 3.1], [5.72, 3.43, 3.91], [6.46, 4.88, 0.44], [8.27, 7.43, 8.26], [0.25, 7.4, 8.06], [7.2, 8.5, 5.54], [3.67, 7.94, 1.99], [5.33, 2.16, 0.89], [7.95, 3.61, 2.49], [2.75, 10.26, 1.09], [1.43, 10.56, 4.17], [9.72, 10.41, 5.0], [10.52, 2.75, 2.23], [10.2, 10.3, 9.15], [1.63, 10.39, 6.88], [9.27, 5.76, 0.46], [4.18, 4.57, 2.08], [4.17, 4.06, 9.49], [4.96, 3.54, 6.93], [0.59, 7.95, 0.05], [6.96, 4.96, 8.75], [1.85, 7.75, 5.34], [9.87, 7.64, 5.36], [7.99, 5.58, 5.87], [2.8, 8.99, 9.32], [9.6, 1.92, 7.68], [0.21, 0.32, 1.45], [7.88, 0.44, 0.29], [8.57, 8.77, 2.73], [2.96, 6.38, 10.64], [1.55, 5.54, 2.7], [0.26, 5.17, 5.66], [9.53, 2.5, 10.39], [0.83, 8.17, 2.7], [8.43, 1.02, 3.14], [4.16, 0.81, 6.21], [5.7, 7.4, 9.25], [0.37, 2.17, 4.92], [6.28, 7.48, 1.15], [7.13, 10.38, 7.9], [4.06, 5.65, 4.93], [2.74, 2.4, 1.14]], "Zr": [[7.05, 9.51, 1.16], [9.8, 7.63, 1.57], [3.07, 4.35, 0.4], [6.02, 1.66, 6.96], [6.57, 8.39, 7.49], [2.33, 1.5, 5.23], [2.78, 9.56, 2.95], [9.58, 6.28, 6.92], [0.6, 6.54, 4.26], [7.93, 9.98, 4.36], [8.54, 0.82, 9.06], [6.25, 4.73, 2.38], [10.47, 0.97, 3.45], [0.76, 2.06, 0.53], [3.76, 7.32, 5.92], [4.04, 0.84, 0.14], [6.02, 4.81, 5.61], [1.95, 7.22, 9.06], [7.31, 6.46, 10.18], [3.35, 10.37, 7.85]]}}, "density": {"method": "The volume that VASP's r²SCAN+rVV10 gave after the learned potential's quench.", "known_error": "It was 4% from the measured density (root mean square) in 45 oxide glasses and dense films.", "g_per_cm3": 4.43}, "thermal_conductivity": {"method": "Calculated by the harmonic theory of Allen and Feldman, in r²SCAN+rVV10 without spin, by our plane-wave PAW DFT code. That relaxed the cell's atoms again at its volume, to 0.003 eV/Å, and found its force constants by perturbation theory, at 500 eV and Γ. They were interpolated to 4×4×4 wavevectors, with the long-ranged forces of the Born charges. A mode's diffusivity sums its couplings to the others by the heat flux, and we gave that sum's delta function a Gaussian's standard deviation of 1.2 meV, which is four spacings of the lower half of the modes. The modes have Bose–Einstein statistics, and the structure is frozen at every temperature. Anharmonicity, the long free paths of sound waves, any electrons' heat and a film's interfaces are left out.", "known_error": "It usually reads low, and it failed its check on films. For about 55 bulk oxide glasses at room temperature, it gave a median 0.8 of the measured value, and 0.65 to 1.1 for eight in ten. About a quarter of those were measured as diffusivities, which we multiplied by our own heat capacities. For 19 oxide and nitride films the median was 0.8 too, but that range was 0.5 to 1.6, and it predicted the changes between one laboratory's films no better than assuming none. In–Zn and In–Ga–Zn oxides read 0.45 to 0.75, and no oxide of Hf or Zr could be checked. Other temperatures are nearly unchecked, and the cold values can be much lower still, as Si₃N₄'s was at 100 K.", "at_300_k_w_per_m_k": 1.08, "along_x_y_and_z_at_300_k_w_per_m_k": [1.09, 1.04, 1.1], "by_temperature_w_per_m_k": {"100 K": 0.499, "150 K": 0.73, "200 K": 0.892, "250 K": 1.0, "300 K": 1.08, "400 K": 1.17, "500 K": 1.22, "600 K": 1.25}}, "dielectric_response": {"method": "Perturbation theory in r²SCAN+rVV10 by our DFT code, on a shifted 2×2×2 mesh, with the ions' part from the harmonic modes at Γ. One soft mode can dominate that part in a cell.", "known_error": "These weren't themselves checked against measurements. In 356 oxide cells both constants were a median 2% above those of a method in VASP, whose static constant erred by about 25% against measured oxides. That one was 1.6 to 1.8 times too high for five of nine films with much La or Zr, and only 0.4 to 0.6 of the four highest measured constants, those of Nb₂O₅, SrTa₂O₆, LaLuO₃ and a bismuth borate.", "electronic_dielectric_constant": 3.86, "static_dielectric_constant": 17.6, "mean_born_charges_e": {"Mg": 2.09, "O": -2.32, "Zr": 4.86}}, "notes_on_the_results": {"remarks": ["2 of the 6 melts showed Bragg peaks at first, and ended amorphous only when cooled again, faster."]}, "run_times": ["r²SCAN+rVV10 relaxation, perturbation theory with a field and Allen–Feldman sums in our DFT code (100 atoms): 534 s on 16 vCPUs (AMD EPYC)."]}